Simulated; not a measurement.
{"formula": "Li3Cr2(CO3)2(PO4)2", "space_group": "P1", "property": "band gap", "method": {"name": "HSE06, without phonons or spin–orbit coupling", "program": "dft", "known_error": "In our tests on 44 magnetic insulators of 3d metals, HSE06 missed the measured gap, mostly an edge of absorption, by 0.7 eV on average, and was usually too wide."}, "notes": ["The least direct gap is taken within one spin.", "HSE06 can hold up moments and open a false gap in a compound that is really a metal, as many with one d electron or a mixed valence are.", "Coordinates of k are in the reciprocal axes of the conventional cell.", "The remaining notes are on the crystal's structure and ground state.", "r²SCAN+U can choose the wrong magnetic order, or give one to a crystal that really has none."], "caution": "The crystal's structure or ground state is in some doubt; see the notes after the results.", "structure": {"cell": {"a": 4.964, "b": 6.223, "c": 8.326, "alpha": 95.17, "beta": 95.11, "gamma": 93.37}, "sites": [["Li", "1a", 0, 0, 0], ["Li", "1a", -0.0131, 0.3012, 0.6519], ["Li", "1a", 0.4839, 0.7505, 0.1886], ["Cr", "1a", 0.5537, 0.9475, 0.6049], ["Cr", "1a", 0.9433, 0.4168, 0.262], ["C", "1a", 0.0517, 0.4426, 0.993], ["C", "1a", 0.4485, 0.9355, 0.8772], ["P", "1a", 0.0235, 0.9395, 0.3566], ["P", "1a", 0.4817, 0.4341, 0.5083], ["O", "1a", 0.123, 0.4366, 0.8559], ["O", "1a", 0.1721, 0.4364, 0.4712], ["O", "1a", 0.2199, 0.4968, 0.1271], ["O", "1a", 0.2713, -0.071, 0.7521], ["O", "1a", 0.3264, 0.9045, 0.3916], ["O", "1a", 0.3809, 0.9249, 0.0176], ["O", "1a", 0.6108, 0.6479, 0.5893], ["O", "1a", 0.5488, 0.2622, 0.6235], ["O", "1a", 0.6117, 0.3757, 0.3491], ["O", "1a", 0.6976, 0.9553, 0.8402], ["O", "1a", 0.8103, 0.3885, 1.0333], ["O", "1a", 0.8983, 0.0156, 0.5102], ["O", "1a", 0.8703, 0.7321, 0.2705], ["O", "1a", 0.992, 0.1114, 0.2318]], "relaxed_in": "r²SCAN+U (U = 1 eV on Cr)", "starting_structure": "a calculated one from the Materials Project"}, "values": {"band_gap_eV": 0.9, "gap_type": "indirect", "valence_top_at": "Γ", "conduction_bottom_at": "zone-boundary point k = (0, 0.5, 0)", "least_direct_gap_eV": 0.95, "least_direct_gap_at": "Γ", "sizes_of_the_largest_moments_within_atomic_spheres_μB": {"Cr": 2.39}}, "ground_state": {"method": "r²SCAN+U", "program": "dft", "energy_above_hull_meV_per_atom": 60, "band_gap_eV": 0.1, "magnetic_order": "ferromagnetic", "kind_of_order_is_decided_in_this_method": false}, "notes_on_the_results": {"notes": ["Both edges belong to the majority spin.", "The remaining notes are on the crystal's structure and ground state.", "The crystal's relaxation moved far from the starting structure.", "The magnetic order is undecided, since the lowest states are too close to rank with confidence."]}, "run_times": {"this_property": ["HSE06 single point with band energies, 3 runs (23 atoms, 30 k-points, bands at 7 k-points, spin-polarised): 1.9 to 2.6 min each on 16 vCPUs (Intel Xeon), summing to 6.3 min.", "PBEsol+U single point, 6 runs (23 atoms, 12 k-points, spin-polarised): 16 to 36 s each on 4 vCPUs (Intel Xeon), summing to 2.7 min.", "PBEsol+U search for the lowest filling of the orbitals (23 atoms, 12 k-points, spin-polarised, light settings): 74 s on 4 vCPUs (Intel Xeon).", "Together these used 1.9 vCPU-hours."]}}